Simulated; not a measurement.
{"formula": "Mg3Si6As8", "space_group": "P4_332", "property": "spin–orbit splittings at the band edges", "method": {"name": "r²SCAN with spin–orbit coupling", "program": "dft", "known_error": "In our tests on 11 semiconductors with no atom heavier than tellurium, r²SCAN's split-off energies were typically 5% under the measured ones (in Carrier and Wei, arXiv:cond-mat/0403409), while its gaps are usually too narrow, and its spin splittings have had only one test against measurement (Sakano et al., arXiv:1205.3005)."}, "notes": ["The bands, and so the gap, were made self-consistent with spin–orbit coupling, with no atom moved.", "Coordinates of k are in the reciprocal axes of the conventional cell.", "The remaining notes are on the crystal's structure and ground state.", "The gap in r²SCAN is typically 20 to 30% too narrow, by our tests."], "values": {"r²SCAN_gap_without_the_coupling_eV": 2.01, "r²SCAN_gap_with_the_coupling_eV": 1.96, "valence_top_at": "near k = (0.42, 0.42, 0.42)", "conduction_bottom_at": "R", "valence_spin_splitting_meV": 4, "valence_spin_splitting_coefficient_α_eV_Å": "under 0.05", "conduction_spin_splitting_meV": 0, "conduction_spin_splitting_coefficient_α_eV_Å": "under 0.05"}, "structure": {"cell": {"a": 11.657}, "sites": [["Mg", "4a", 0.125, 0.125, 0.125], ["Mg", "8c", 0.4893, 0.4893, 0.4893], ["Si", "24e", 0.051, 0.3208, 0.4184], ["As", "8c", 0.3554, 0.3554, 0.3554], ["As", "24e", 0.111, 0.1345, 0.3721]], "relaxed_in": "r²SCAN", "starting_structure": "a calculated one from the Open Quantum Materials Database"}, "ground_state": {"method": "r²SCAN", "program": "dft", "energy_above_hull_meV_per_atom": 0, "magnetic_order": "none"}, "notes_on_the_results": {"notes": ["Without the coupling, neither edge is a threefold level that lies clear of the other bands, so no split-off energy is given.", "Spins at the valence edge: the band's two branches lie 4.4 meV apart. The edge lies 0.078 Å⁻¹ from R, where time reversal makes them meet, and 1.3 meV higher than the band there. Near R they have no splitting that is linear in k, or one with a coefficient under 0.05 eV Å.", "Spins at the conduction edge: the band's two branches lie within 1 meV of each other. Near R they have no splitting that is linear in k, or one with a coefficient under 0.05 eV Å."]}, "run_times": {"this_property": ["r²SCAN+SOC single point with band energies (68 atoms, 2×2×2 k-mesh, with a search for the band edges over many further k-points): 18 min on 16 vCPUs (Intel Xeon)."]}}